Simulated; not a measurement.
{"formula": "ZnF2", "space_group": "P4_2/mnm", "property": "the electronic and static permittivities, Born charges and optical vibrations at Γ", "method": {"name": "the dielectric response, starting from the crystal as relaxed in r²SCAN+D4", "program": "our DFT code", "run_in": "r²SCAN+D4", "as_run": ["Our DFT code calculated the response to a field by perturbation theory in r²SCAN, and the vibrations at Γ from displacements in r²SCAN+D4, for the relaxed crystal."], "by_quantity": ["birefringence: r²SCAN, of the electrons alone, at long wavelengths; in size", "electronic permittivity: r²SCAN", "refractive index: r²SCAN, of the electrons alone, at long wavelengths"], "in_general": "Perturbation theory gives the electronic permittivity and, except in most magnets, the Born charges. Where it can't take the ground state's functional, another stands in. Harmonic vibrations give the ions' part. Against measurements, r²SCAN's electronic permittivity was typically 5% off (HSE06's 2%), at worst 31% high or 66% low, and the top frequency 3%. Across 120 crystals, r²SCAN's static permittivity was typically 4% off below 20, and 21% above. Our DFT code gives the electrons' response and force constants. A repeat uses VASP. Our own scripts take slopes where runs give only forces or Berry phases, impose symmetry and sum rules, find the modes, and apply Gonze and Lee's formulas."}, "notes": ["Our DFT code calculated the response to a field by perturbation theory in r²SCAN, and the vibrations at Γ from displacements in r²SCAN+D4, for the relaxed crystal."], "structure": {"cell": {"a": 4.691, "c": 3.123}, "sites": [["Zn", "2a", 0, 0, 0], ["F", "4f", 0.303, 0.303, 0]], "relaxed_in": "r²SCAN+D4", "starting_structure": "a measured one from the Crystallography Open Database"}, "values": {"electronic_permittivity": "2.42 (in r²SCAN)", "static_permittivity": 7.5, "refractive_index": "1.555 (in r²SCAN)", "birefringence": "0.032 (in r²SCAN)", "lowest_optical_vibration_at_Γ_in_cm⁻¹": 53, "highest_vibration_at_Γ_without_the_longitudinal_shift_in_cm⁻¹": 526, "highest_vibration_at_Γ_with_the_longitudinal_shift_in_cm⁻¹": 526}, "notes_on_the_results": {"notes": ["Electronic permittivity ε∞, with the ions held: 2.38 in the plane of a and b and 2.48 along c, with a mean of 2.42. Well below the gap and above the vibrations, the mean gives a refractive index of 1.555, and the birefringence is 0.032, with the higher index for a field along c.", "Born charges in e, as means over directions: Zn +2.29, F −1.15 (principal values −1.52, −1.21 and −0.71).", "Static permittivity, with the ions free and the cell held: 8.06 in the plane of a and b and 6.35 along c, with a mean of 7.49. Of the 5.07 that the ions add to the mean, 2.88 comes from the vibration at 167 cm⁻¹ (kinetic energy 73% F and 27% Zn), 1.29 from that at 300 cm⁻¹ (63% F and 37% Zn) and 0.83 from that at 395 cm⁻¹ (88% F and 12% Zn). The polar vibrations' mean frequency, weighted by what each adds and taken over inverse squares, is 202 cm⁻¹.", "Optical vibrations at Γ, without the longitudinal shift, in cm⁻¹: 53, 119, 167* (×2), 249* (×2), 251 (×2), 252, 300*, 349, 364, 395* (×2), 526. Those marked * are infrared-active. The lowest one's kinetic energy is 100% F, and the highest one's 100% F. With the field that a long polar wave brings, the polar vibrations reach 512 cm⁻¹ at most, so the highest frequency is still the 526 of one that isn't polar."]}, "run_times": {"this_calculation": ["Our DFT code, r²SCAN+D4 finite-difference Γ-point phonons with their ground state (6 atoms, 128 k-points): 28 s on 4 vCPUs (Intel Xeon).", "Our DFT code, r²SCAN DFPT permittivity and Born charges with their ground state (6 atoms, 128 k-points): 16 s on 4 vCPUs (Intel Xeon).", "Together these used 2.9 vCPU-minutes."]}}